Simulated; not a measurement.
{"formula": "Cs2Li12Te7", "space_group": "P-3", "property": "orbital make-up of the electronic states", "method": {"name": "r²SCAN+rVV10, with Löwdin's projections of the states", "program": "our DFT code", "known_error": "In our tests on 61 crystals, our DFT code and VASP agreed within 0.05 eV on a centre and 1 point on a share nine times in ten, but another choice of orbitals often changes a share by 10 to 60% of itself, and typically moves a centre by 0.1 eV, or by 0.3 for an early metal's d and 0.7 for a metal's p."}, "notes": ["Our DFT code projects the states on free atoms' orbitals, made orthogonal by Löwdin's method, and our own script averages over energy, so counts and shares are approximate.", "A shell's centre is the mean energy of the middle 80% of its filled states, over all its element's atoms, and its marks are the means around their 10% and 90% points. Its count includes its share of the bonds, so a formally empty shell has one too.", "Energies are from the valence-band top, and states are counted down to −17 eV. A shell may have gaps between its marks, so its centre is a mean and needn't be a level. Weight in a distant band can pull a mark far out, and the centre too.", "The shares of the highest filled and the lowest empty state are means over any states that are degenerate with them. Those within 0.3 eV can differ, since a flatter band nearby can outweigh that state.", "The empty d shell of Cs isn't projected on, so the other atoms' shares take in part of that weight.", "These states are calculated without spin–orbit coupling, which would split Cs 5p and Te 5p.", "The remaining notes are on the crystal's structure and ground state.", "The gap in r²SCAN+rVV10 is typically 20 to 30% too narrow, by our tests."], "caution": "Some of these results are doubtful; see the notes after them.", "structure": {"cell": {"a": 11.456, "c": 4.618}, "sites": [["Cs", "2d", "1/3", "2/3", 0.2446], ["Li", "6g", 0.0573, 0.4299, 0.7512], ["Li", "6g", 0.121, 0.2507, 0.236], ["Te", "1a", 0, 0, 0], ["Te", "6g", 0.0941, 0.6989, 0.743]], "relaxed_in": "r²SCAN+rVV10", "starting_structure": "a calculated one from the Alexandria database"}, "values": {"filled_shells": {"Cs 5p": {"electrons_per_atom": 6.0, "centre_eV": -8.64, "lower_mark_eV": -9.0, "upper_mark_eV": -8.4}, "Te 5s": {"electrons_per_atom": 1.8, "centre_eV": -10.27, "lower_mark_eV": -10.6, "upper_mark_eV": -9.2}, "Te 5p": {"electrons_per_atom": 5.3, "centre_eV": -1.75, "lower_mark_eV": -2.8, "upper_mark_eV": -0.7}}, "shares_within_0.3_eV_of_the_valence_band_top_percent": {"Te 5p": 95, "the rest": 5}, "shares_within_0.3_eV_of_the_conduction_band_bottom_percent": {"Te 5s": 3, "Te 5p": 2, "the rest": 95}, "shares_of_the_highest_filled_state_percent": {"Te 5p": 96, "the rest": 4}, "shares_of_the_lowest_empty_state_percent": {"Te 5s": 2, "Te 5p": 2, "the rest": 96}}, "ground_state": {"method": "r²SCAN+rVV10", "program": "our DFT code", "energy_above_hull_meV_per_atom": 28, "magnetic_order": "none"}, "notes_on_the_results": {"notes": ["The highest energy at which Cs 5p holds most of the states is −8.47 eV, and the next band begins 5.25 eV above that.", "The rest of the states lies in shells that aren't named, such as most elements' outer s, or in no orbital, as between the atoms. At the conduction-band bottom it is so large that the named shells are a poor description. Most metals' empty p shells aren't projected on, so their neighbours' counts and shares take in part of that weight."]}, "run_times": {"this_property": ["Our DFT code, r²SCAN+rVV10 single point with density of states (21 atoms, 54 k-points, 432-point k-mesh for the density of states): 72 s on 16 vCPUs (Intel Xeon)."]}}